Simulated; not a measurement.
{"formula": "LiGdF4", "space_group": "I4_1/a", "property": "the electronic and static permittivities, Born charges and optical vibrations at Γ", "method": {"name": "the dielectric response, starting from the crystal as relaxed in HSE06+D3", "program": "our DFT code", "run_in": "HSE06+D3", "as_run": ["Our DFT code calculated the response to a field and the vibrations at Γ by perturbation theory in HSE06+D3, for the relaxed crystal, in its magnetic order. The force constants come from a coarser k-mesh than usual, on which soft polar vibrations come out too soft."], "by_quantity": ["birefringence: HSE06+D3, of the electrons alone, at long wavelengths; in size", "refractive index: HSE06+D3, of the electrons alone, at long wavelengths"], "in_general": "Perturbation theory gives the electronic permittivity and, except in most magnets, the Born charges. Where it can't take the ground state's functional, another stands in. Harmonic vibrations give the ions' part. Against measurements, r²SCAN's electronic permittivity was typically 5% off (HSE06's 2%), at worst 31% high or 66% low, and the top frequency 3%. Across 120 crystals, r²SCAN's static permittivity was typically 4% off below 20, and 21% above. Our DFT code gives the electrons' response and force constants. A repeat uses VASP. Our own scripts take slopes where runs give only forces or Berry phases, impose symmetry and sum rules, find the modes, and apply Gonze and Lee's formulas."}, "notes": ["Our DFT code calculated the response to a field and the vibrations at Γ by perturbation theory in HSE06+D3, for the relaxed crystal, in its magnetic order. The force constants come from a coarser k-mesh than usual, on which soft polar vibrations come out too soft."], "structure": {"origin_choice": 2, "cell": {"a": 5.172, "c": 10.926}, "sites": [["Li", "4a", 0, 0.25, 0.125], ["Gd", "4b", 0, 0.25, 0.625], ["F", "16f", 0.1598, 0.0273, 0.7945]], "relaxed_in": "HSE06+D3", "starting_structure": "a calculated one, made by putting other elements into a structure from the Materials Project or the Crystallography Open Database and relaxing it with the learned potential PET-OMat"}, "values": {"electronic_permittivity": 2.24, "static_permittivity": 7.9, "refractive_index": 1.497, "birefringence": 0.035, "lowest_optical_vibration_at_Γ_in_cm⁻¹": 121, "highest_vibration_at_Γ_without_the_longitudinal_shift_in_cm⁻¹": 473, "highest_vibration_at_Γ_with_the_longitudinal_shift_in_cm⁻¹": 581}, "notes_on_the_results": {"notes": ["Electronic permittivity ε∞, with the ions held: 2.21 in the plane of a and b and 2.31 along c, with a mean of 2.24. Well below the gap and above the vibrations, the mean gives a refractive index of 1.497, and the birefringence is 0.035, with the higher index for a field along c.", "Born charges in e, as means over directions: Li +1.11, Gd +3.66, F −1.19 (principal values −1.63, −1.20 and −0.74).", "Static permittivity, with the ions free and the cell held: 7.92 in the plane of a and b and 7.86 along c, with a mean of 7.90. Of the 5.66 that the ions add to the mean, 1.96 comes from the vibration at 131 cm⁻¹ (kinetic energy 90% F), 1.02 from that at 199 cm⁻¹ (84% F and 14% Gd) and 0.93 from that at 277 cm⁻¹ (75% F and 19% Gd). The polar vibrations' mean frequency, weighted by what each adds and taken over inverse squares, is 184 cm⁻¹.", "Optical vibrations at Γ, without the longitudinal shift, run from 121 to 473 cm⁻¹, and number 33. The lowest one's kinetic energy is 72% Gd and 27% F, and the highest one's 73% Li and 27% F. With the field that a long polar wave brings, the highest frequency in any direction is 581 cm⁻¹, and that vibration's kinetic energy is 62% Li and 34% F."]}, "run_times": {"this_calculation": ["Our DFT code, HSE06+D3 DFPT Γ-point phonons with their ground state (12 atoms, 32 k-points, spin-polarised): 14 min on 16 vCPUs (AMD EPYC).", "Our DFT code, HSE06 single point (12 atoms, 16 k-points, spin-polarised): 15 s on 16 vCPUs (AMD EPYC).", "Our DFT code, HSE06 DFPT permittivity and Born charges with their ground state (12 atoms, 16 k-points, spin-polarised): 2.6 min on 16 vCPUs (AMD EPYC).", "Together these used 4.6 vCPU-hours."]}}